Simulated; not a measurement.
{"formula": "Ti4Mo3Cu", "space_group": "Pmmm", "property": "orbital make-up of the electronic states", "method": {"name": "r²SCAN, with Löwdin's projections of the states", "program": "our DFT code", "known_error": "In our tests on 61 crystals, our DFT code and VASP agreed within 0.05 eV on a centre and 1 point on a share nine times in ten, but another choice of orbitals often changes a share by 10 to 60% of itself, and typically moves a centre by 0.1 eV, or by 0.3 for an early metal's d and 0.7 for a metal's p."}, "notes": ["Our DFT code projects the states on free atoms' orbitals, made orthogonal by Löwdin's method, and our own script averages over energy, so counts and shares are approximate.", "A shell's centre is the mean energy of the middle 80% of its filled states, over all its element's atoms, and its marks are the means around their 10% and 90% points. Its count includes its share of the bonds, so a formally empty shell has one too.", "Energies are from the Fermi level, and states are counted down to −12 eV, or −17 for Ti 3d and Mo 4d. A shell may have gaps between its marks, so its centre is a mean and needn't be a level. Weight in a distant band can pull a mark far out, and the centre too.", "Densities of states are of both spins, and are converged to about 5%, except beside narrow peaks and in dips. Those at the Fermi level are averaged over about 0.1 eV, so beside a steep edge they take in its tail.", "The rest of the states lies in shells that aren't named, such as most elements' outer s, or in no orbital, as between the atoms. Most metals' empty p shells aren't projected on, so their neighbours' counts and shares take in part of that weight."], "structure": {"cell": {"a": 3.172, "b": 4.502, "c": 8.601}, "sites": [["Ti", "1a", 0, 0, 0], ["Ti", "1c", 0, 0, 0.5], ["Ti", "2r", 0, 0.5, 0.2472], ["Mo", "1f", 0.5, 0.5, 0], ["Mo", "2s", 0.5, 0, 0.2567], ["Cu", "1h", 0.5, 0.5, 0.5]], "relaxed_in": "r²SCAN", "starting_structure": "a calculated one from the Alexandria database"}, "values": {"filled_shells": {"Ti 3d": {"electrons_per_atom": 2.9, "centre_eV": -1.53, "lower_mark_eV": -3.4, "upper_mark_eV": -0.3}, "Mo 4d": {"electrons_per_atom": 5.5, "centre_eV": -1.73, "lower_mark_eV": -3.4, "upper_mark_eV": -0.4}, "Cu 3d": {"electrons_per_atom": 9.6, "centre_eV": -3.48, "lower_mark_eV": -3.9, "upper_mark_eV": -2.4}}, "states_at_the_fermi_level_per_eV_per_atom": 0.99, "mean_states_per_eV_per_atom_in_ranges_from_the_fermi_level": {"−1.5 to 0 eV": 1.3, "−0.3 to 0 eV": 1.22, "0 to 0.3 eV": 0.92, "0 to 1.5 eV": 0.68}, "shares_at_the_fermi_level_percent": {"Ti 3d": 44, "Mo 4d": 39, "Cu 3d": 2, "the rest": 16}, "states_at_the_fermi_level_per_eV_per_atom_of_its_element": {"Ti 3d": 0.86, "Mo 4d": 1.02, "Cu 3d": 0.13}}, "ground_state": {"method": "r²SCAN", "program": "our DFT code", "energy_above_hull_meV_per_atom": 58, "magnetic_order": "none"}, "notes_on_the_results": {"notes": ["Within 1.5 eV of the Fermi level the density of states, per eV and atom and averaged over about 0.1 eV, is highest (1.49) at −0.55 eV. Within 1.5 eV of the Fermi level it is lowest (0.39) at +1.20 eV."]}, "run_times": {"this_property": ["Our DFT code, r²SCAN single point with density of states (8 atoms, 352 k-points, 2,520-point k-mesh for the density of states): 24 s on 16 vCPUs (AMD EPYC)."]}}